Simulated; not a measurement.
{"title": "Selective deposition: binding and first reactions of SiMe₃(NMe₂) [(dimethylamino)trimethylsilane] on a disordered RuO₂ layer on Ru(0001), with 3.8 OH per nm² (a model of ruthenium's native oxide)", "notation": "A star marks what is bound to the surface. Me is methyl and NMe₂ is dimethylamido.", "series": [{"series": "Selective deposition: SiMe₃(NMe₂) [(dimethylamino)trimethylsilane] on each surface", "what_changes": "the surface"}, {"series": "Selective deposition: each inhibitor on a disordered RuO₂ layer on Ru(0001), with 3.8 OH per nm² (a model of ruthenium's native oxide)", "what_changes": "the inhibitor"}], "method": {"slab": "The slab has 3 atomic layers of the metal, of which the lowest is held at the bulk's places, under 16 formula units of RuO₂ that a learned potential cooled from 1400 K. r²SCAN+rVV10 chose the places of three split water molecules, and then relaxed shaken forms and the potential's annealed ones, until 60 further shakes gained under 0.02 eV. For this record DFT relaxed all but the 25 held atoms of the slab's 132 (Ru₉₁H₆O₃₅), in a periodic cell of 13.49 by 13.49 Å at 120° (1.57 nm²) that is 30 Å high.", "dft": "Plane-wave PAW DFT, with a cutoff of 540 eV (around which the plane waves fade out), the single k-point (0.25, 0.25), Gaussian smearing of 0.2 eV and a dipole correction. Each gas is one molecule in a box, at the same cutoff. Structures were converged on r²SCAN+rVV10's own forces, to 0.03 eV/Å unless a doubt says otherwise, by our optimiser, in which a learned potential only chooses the next point. Each energy is then a single point with a search for lower electronic states, magnetic ones included. The values in optB88-vdW, rev-vdW-DF2 and RPBE are such single points on r²SCAN+rVV10's structures, and not those methods' own minima or saddles. RPBE has no dispersion term, so can put a state that dispersion binds, as it does a large adsorbed molecule, far too high.", "search_for_poses": "Poses of the whole molecule were proposed by the learned potential PET-MAD-S 1.6.0, the learned potential PET-OMat-S 1.0.0 and another learned potential, from 320 starts and by brief heating. DFT relaxed 7 of the lowest. The bound state is the lowest that stayed whole, of those and of the reactions' own starts, and a lower one may exist.", "search_for_reactions": "The sorts of reaction were chosen by rule, from the molecule's groups and the face's sites. Each was searched with the potential PET-MAD (PET-MAD-S 1.6, learned from r²SCAN without spin), with D3(BJ) added, from many docked starts at a few sites of each kind and from the lowest poses, by climbing from half-made bonds and by driving them. DFT followed the likeliest paths of the likeliest sorts, going by their tops and by how firmly their products are held. A product is its own path's, and a lower one may lie at another site. A saddle has a negative curvature in DFT, and was followed down on both sides. No barrier was searched for between the gas, the bound state and a path's own start. A lower path, or another reaction altogether, may exist.", "warnings": "The optimiser's points go through the program's interface for dynamics, which can warn of a trajectory's energy whenever the search jumps to an unrelated structure. A real change of electronic state at a given structure shows against its single point, and is then listed as a doubt.", "states": "All of these are r²SCAN+rVV10's, unless a key names another method. An atom's number is its place in the cell, and a bonded neighbour is any atom within about 1.3 times the sum of the covalent radii, which at a saddle can be a mere contact. Energies count from the surface before the step, with any arriving gas far away. An imaginary wavenumber is from DFT's curvature along a direction that the optimiser's model gave, so its size is a lower limit. Atoms' moments are Hirshfeld's. Where a molecule has no bound empty level, its LUMO is a state of its box. A d band's centre is taken from 10 eV below the Fermi level to 5 eV above. The dipole is the whole cell's, and is positive where its positive end is on top. Positions are those of the molecule and the atoms that hold it, with the vacuum along +z."}, "known_errors": ["This method's transition states missed our check against measurements: r²SCAN+rVV10 put 18 of 19, mostly of small molecules on silicon and metals, lower against the gas than experiments do, and was off by 0.38 eV on average (76% of their mean size, or 3.7 decades in a rate at 250 °C), and rev-vdW-DF2 by 0.30 eV (59%). A second check judged r²SCAN+rVV10's mean errors by pass marks that we fixed beforehand. Its measurements are mostly of small molecules, and its desorptions mostly of weakly bound ones, near 200 K. The 55 free-energy barriers to desorption from metals were 22% off, mostly too high, which passes, but is no better than guessing one value for all (rev-vdW-DF2 was 30% off, mostly too low, and misses). Without Au and Ag r²SCAN+rVV10's error is 32%, which would miss. The 31 on bare oxides and graphite were 18% off, which passes (rev-vdW-DF2 was 29% off, and misses). The 20 prefactors of desorption were 1.5 decades off, mostly too high, which only just passes, but is no better than guessing one value for all. The 16 free-energy barriers to a first reaction on metals were 26% off, mostly too low, which misses (rev-vdW-DF2 was 26% off, mostly too low, and misses). The 14 free-energy barriers to a layer's decomposition on metals were 51% off, mostly too high, which misses, and is no better than guessing one value for all (rev-vdW-DF2 was 50% off, and misses). The worst was four times too high, in a perfect layer that left its fragments no free site, and 3 more layers gave no value. The 10 chances that a precursor reacts at a collision were 4.2 decades off, too high in 8, which misses, and is no better than guessing one value for all (rev-vdW-DF2 was 4.0 decades off, too high in 8, and misses). About half of those references are our estimates from the dose that saturates a face, whereas the calculation is for its best site. The 12 chances that H₂ or CH₄ reacts at a collision with a metal were 1.6 decades off, too high in 12, which passes (rev-vdW-DF2 was 1.0 decades off, too high in 10, and passes). The 43 full layers' densities were 27% off, which misses. On metals the outcome was right for 42 of 43 molecules that react on heating, and 18 of 27 that leave whole, which misses. Another 5 of its slowest cases hadn't ended. No rate was checked for a precursor of Mo, Ru or Hf, on a native oxide, or for any precursor on a layer.", "In r²SCAN+rVV10, 39 bound states moved by 0.02 eV on average (1% of the binding), and by 0.2 eV at most. The tops of 34 fastest reactions moved by 0.11 eV (11% of the barrier): four were lower by 0.1 to 0.5 eV, and three were higher, the worst by 0.8 and 1.2 eV. Once a slower reaction's top fell by 0.5 eV, which made it the fastest. Both searches share their potentials and their rules for sites, so they can miss the same path.", "Outside the rates, energies are electronic ones, extrapolated to no smearing, with no zero-point, thermal or entropy terms and no spin–orbit coupling. They hold for this slab and coverage, and the slab's size wasn't varied for this case.", "The face is one ideal slab, without steps, defects or impurities other than any that its description names, and it carries one such molecule in each cell.", "These are calculated steps on ideal slabs, and no forecast of whether or where a film grows, even where the methods agree. A rule that we built on such steps called 22 of 50 published cases of selective deposition rightly (44%), where always saying “no selectivity” gets 25."], "doubts": ["Some of these results are doubtful; see the notes after them."], "binding": {"value": {"quantity": "adsorption energy, which is negative where it binds. With its sign turned it's the barrier to desorption, if none lies in the way of adsorption", "eV": {"r²SCAN+rVV10": -1.6, "optB88-vdW": -1.5, "rev-vdW-DF2": -1.3, "RPBE": 0.26}, "agreement": "The slab's 3 methods with dispersion agree on the sign, and span 0.30 eV, or 19% of r²SCAN+rVV10's value. RPBE, without dispersion, has the opposite sign to r²SCAN+rVV10."}, "relaxed_poses_above_the_lowest_in_r²SCAN+rVV10_eV": "0.00, 0.00, 0.05, 0.09, 0.11 (it reacted), 0.18 (it reacted), 0.42. These are the relaxations' own energies, before any search for a lower magnetic state.", "held_by": "1 bond between its N and the face's Ru", "shortest_distances_Å": {"its N to the face's Ru": 2.16}, "its_most_stretched_bond": "Si–N, by 7%", "states": {"the surface alone": {"bonded_neighbours_Å": {"Ru118": "O110 1.81, O111 1.87, O77 1.90, O113 1.98, O130 2.06"}, "bader_charges_e": {"Ru118": 1.8}, "moments_muB": {"cell": -3.83, "Ru118": -0.09}, "work_function_eV": 5.54, "d_band_centres_from_the_fermi_level_eV": {"Ru118": -1.68}, "cell's_moment_by_method_muB": {"r²SCAN+rVV10": 3.8, "rev-vdW-DF2": 0.0, "optB88-vdW": 0.0, "RPBE": 0.4}, "dipole_e_Å": -0.24}, "the free molecule": {"bonded_neighbours_Å": {"Si133": "N147 1.73, C134 1.87, C138 1.87, C142 1.88", "N147": "C146 1.45, C148 1.45, Si133 1.73", "C148": "H152 1.09, H154 1.10, H153 1.10, N147 1.45"}, "bader_charges_e": {"Si133": 3.02, "N147": -1.51, "C148": 0.4}, "homo_lumo_gap_eV": {"r²SCAN+rVV10": 4.76}}, "the bound molecule": {"bonded_neighbours_Å": {"Ru118": "O110 1.87, O111 1.92, O113 2.01, O130 2.06, O77 2.07, N147 2.16", "Si133": "C134 1.86, C138 1.86, C142 1.88, N147 1.86", "N147": "C146 1.49, C148 1.49, Si133 1.86, Ru118 2.16", "C148": "H154 1.09, H152 1.09, H153 1.09, N147 1.49"}, "bader_charges_e": {"Ru118": 1.77, "Si133": 2.97, "N147": -1.34, "C148": 0.3, "sum over the atoms from the gas": 0.31}, "moments_muB": {"cell": -4.48, "Ru118": 0.63, "Si133": 0.0, "N147": 0.0, "C148": 0.0}, "work_function_eV": 4.54, "dipole_e_Å": 0.63}}, "vibrations": {"method": "r²SCAN+rVV10, harmonic, with imaginary wavenumbers written as negative", "moving_atoms": "C5H15NSi", "zero_point_energy_less_the_reactants_eV": 0.12, "wavenumbers_per_cm": [3143, 3140, 3136, 3115, 3113, 3111, 3101, 3096, 3093, 3087, 3032, 3024, 3021, 3014, 3006, 1508, 1492, 1488, 1477, 1475, 1459, 1457, 1452, 1448, 1444, 1437, 1424, 1289, 1276, 1264, 1236, 1187, 1127, 1108, 1010, 894, 864, 857, 850, 779, 765, 694, 686, 684, 662, 599, 483, 370, 345, 336, 321, 284, 271, 261, 243, 239, 221, 210, 201, 175, 147, 119, 78, 68, 56, 42]}, "positions_Å": "O77 12.02 1.22 12.17; O110 13.62 3.04 13.92; O111 10.19 1.55 14.28; O113 10.97 3.75 13.56; Ru118 12.01 2.10 14.04; O130 12.81 0.24 14.38; Si133 10.80 1.64 17.17; C134 9.11 2.41 17.12; H135 9.12 3.49 17.23; H136 8.54 2.16 16.22; H137 8.56 2.00 17.98; C138 10.77 -0.17 16.73; H139 10.17 -0.67 17.49; H140 11.76 -0.63 16.77; H141 10.31 -0.36 15.77; C142 11.40 1.77 18.94; H143 12.31 1.19 19.13; H144 10.62 1.37 19.58; H145 11.58 2.80 19.27; C146 11.83 4.04 16.34; N147 12.04 2.58 16.15; C148 13.40 2.23 16.65; H149 10.86 4.34 15.95; H150 12.60 4.59 15.80; H151 11.90 4.29 17.40; H152 13.57 1.16 16.56; H153 13.51 2.55 17.68; H154 14.14 2.74 16.03"}, "notes_on_the_binding": ["In optB88-vdW the atoms' moments differ much from r²SCAN+rVV10's in the surface alone and the bound molecule.", "In rev-vdW-DF2 the atoms' moments differ much from r²SCAN+rVV10's in the surface alone and the bound molecule.", "In RPBE the atoms' moments differ much from r²SCAN+rVV10's in the surface alone and the bound molecule."], "reactions": [{"sort": "exchange of its NMe₂ with the face's O–H", "equation": "O–H* + SiMe₃(NMe₂) → O–SiMe₃* + HNMe₂", "reacting_bonds": {"where_the_path's_search_began": "at an OH bonded to two Ru, with that group's own hydrogen", "bonds_to_form": ["H131–N147", "Si133–O130"], "bonds_to_break": ["O130–H131"], "bonds_free_to_break_or_stay": ["Si133–N147"]}, "outcome": "Two saddles were found on the path. The product has a lower form, which DFT relaxed from another start, and the way to it wasn't calculated.", "doubts": ["Some of these results are doubtful; see the notes after them."], "values": [{"quantity": "barrier, from the bound molecule to the highest saddle", "eV": {"r²SCAN+rVV10": 0.94, "optB88-vdW": 0.86, "rev-vdW-DF2": 0.86, "RPBE": 0.97}, "agreement": "The slab's 3 methods with dispersion span 0.08 eV, or 9% of r²SCAN+rVV10's value."}, {"quantity": "energy of the highest saddle, from the reactants apart", "eV": {"r²SCAN+rVV10": -0.66, "optB88-vdW": -0.64, "rev-vdW-DF2": -0.45, "RPBE": 1.23}, "agreement": "The slab's 3 methods with dispersion agree on the sign, and span 0.21 eV, or 32% of r²SCAN+rVV10's value. RPBE, without dispersion, has the opposite sign to r²SCAN+rVV10."}, {"quantity": "reaction energy with all the products on the surface, from the reactants apart", "eV": {"r²SCAN+rVV10": -2.49, "optB88-vdW": -2.38, "rev-vdW-DF2": -2.14, "RPBE": -0.24}, "agreement": "The slab's 3 methods with dispersion agree on the sign, and span 0.35 eV, or 14% of r²SCAN+rVV10's value. RPBE, without dispersion, has the same sign as r²SCAN+rVV10."}, {"quantity": "reaction energy with the by-product in the gas, from the reactants apart", "eV": {"r²SCAN+rVV10": -0.9, "optB88-vdW": -0.87, "rev-vdW-DF2": -0.78, "RPBE": -0.07}, "agreement": "The slab's 3 methods with dispersion agree on the sign, and span 0.12 eV, or 13% of r²SCAN+rVV10's value. RPBE, without dispersion, has the same sign as r²SCAN+rVV10."}, {"quantity": "the same, with the product in its settled form", "eV": {"r²SCAN+rVV10": -1.12, "optB88-vdW": -1.1, "rev-vdW-DF2": -0.94, "RPBE": -0.18}, "agreement": "The slab's 3 methods with dispersion agree on the sign, and span 0.18 eV, or 16% of r²SCAN+rVV10's value. RPBE, without dispersion, has the same sign as r²SCAN+rVV10."}, {"quantity": "desorption energy of the by-product, which includes the surface's relaxation afterwards, with no barrier searched for", "eV": {"r²SCAN+rVV10": 1.59, "optB88-vdW": 1.51, "rev-vdW-DF2": 1.36, "RPBE": 0.18}, "agreement": "The slab's 3 methods with dispersion agree on the sign, and span 0.23 eV, or 14% of r²SCAN+rVV10's value. RPBE, without dispersion, has the same sign as r²SCAN+rVV10."}], "notes": ["In optB88-vdW the atoms' moments differ much from r²SCAN+rVV10's in the surface before the step, the path's start, saddle 1, saddle 2, the path's end, the surface after the step and the settled product.", "In rev-vdW-DF2 the atoms' moments differ much from r²SCAN+rVV10's in the surface before the step, the path's start, saddle 1, saddle 2, the path's end, the surface after the step and the settled product.", "In RPBE the atoms' moments differ much from r²SCAN+rVV10's in the surface before the step, the path's start, saddle 1, saddle 2, the path's end, the surface after the step and the settled product."], "states": [{"state": "the path's start", "is": "a minimum", "energy_eV": -1.53, "lengths_Å": {"H131–N147": 3.44, "Si133–O130": 2.98, "O130–H131": 0.97, "Si133–N147": 1.84}, "bonded_neighbours_Å": {"O130": "H131 0.97, Ru118 2.07, Ru94 2.12", "H131": "O130 0.97", "Si133": "N147 1.84, C134 1.86, C142 1.87, C138 1.87", "N147": "C146 1.49, C148 1.49, Si133 1.84, Ru118 2.19"}, "bader_charges_e": {"O130": -1.07, "H131": 0.58, "Si133": 2.97, "N147": -1.35, "sum over the atoms from the gas": 0.3}, "moments_muB": {"cell": -4.38, "O130": 0.02, "H131": 0.0, "Si133": 0.0, "N147": 0.0}, "work_function_eV": 4.58, "dipole_e_Å": 0.6, "other_bonds_since_the_reactants": "Ru72–O117 and Ru118–N147 formed, and O117–Ru121 parted"}, {"state": "saddle 1", "is": "a saddle", "energy_eV": -0.66, "lengths_Å": {"H131–N147": 3.03, "Si133–O130": 1.88, "O130–H131": 0.97, "Si133–N147": 2.3}, "angles_deg": {"O130–H131–N147": 51, "Si133–N147–H131": 52, "H131–O130–Si133": 112, "N147–Si133–O130": 74}, "imaginary_wavenumber_per_cm": 129, "bonded_neighbours_Å": {"O130": "H131 0.97, Si133 1.88, Ru118 2.09", "H131": "O130 0.97", "Si133": "C134 1.87, C138 1.89, C142 1.90, O130 1.88, N147 2.30", "N147": "C148 1.47, C146 1.47, Ru118 2.04, Si133 2.30"}, "bader_charges_e": {"O130": -1.28, "H131": 0.61, "Si133": 2.94, "N147": -1.1}, "moments_muB": {"cell": -5.82, "O130": -0.01, "H131": 0.0, "Si133": -0.01, "N147": -0.01}, "work_function_eV": 4.92, "dipole_e_Å": 0.3, "other_bonds_since_the_reactants": "Ru72–O117 and Ru118–N147 formed, and O117–Ru121 parted"}, {"state": "intermediate 1", "is": "a minimum", "energy_eV": -1.5, "lengths_Å": {"H131–N147": 3.44, "Si133–O130": 1.74, "O130–H131": 0.97, "Si133–N147": 3.59}, "other_bonds_since_the_reactants": "Ru72–O117 and Ru118–N147 formed, and O117–Ru121 parted"}, {"state": "saddle 2", "is": "a saddle", "energy_eV": -0.93, "lengths_Å": {"H131–N147": 1.48, "Si133–O130": 1.69, "O130–H131": 1.09, "Si133–N147": 3.55}, "angles_deg": {"O130–H131–N147": 143, "Si133–N147–H131": 22, "H131–O130–Si133": 106, "N147–Si133–O130": 37}, "imaginary_wavenumber_per_cm": 329, "bonded_neighbours_Å": {"O130": "H131 1.09, Si133 1.69, Ru118 2.19", "H131": "O130 1.09", "Si133": "O130 1.69, C142 1.86, C134 1.87, C138 1.87", "N147": "C146 1.46, C148 1.46, Ru118 2.05"}, "bader_charges_e": {"O130": -1.43, "H131": 0.59, "Si133": 3.03, "N147": -1.06}, "moments_muB": {"cell": -5.33, "O130": -0.01, "H131": -0.01, "Si133": 0.0, "N147": -0.01}, "work_function_eV": 4.96, "dipole_e_Å": 0.27, "other_bonds_since_the_reactants": "Ru72–O117 and Ru118–N147 formed, and Ru94–O130 and O117–Ru121 parted"}, {"state": "the path's end", "is": "a minimum", "energy_eV": -2.49, "lengths_Å": {"H131–N147": 1.02, "Si133–O130": 1.66, "O130–H131": 3.03, "Si133–N147": 3.66}, "bonded_neighbours_Å": {"O130": "Si133 1.66, Ru118 2.03, Ru94 2.22", "H131": "N147 1.02", "Si133": "O130 1.66, C142 1.85, C134 1.86, C138 1.88", "N147": "H131 1.02, C148 1.47, C146 1.48, Ru118 2.13"}, "bader_charges_e": {"O130": -1.37, "H131": 0.41, "Si133": 3.04, "N147": -1.02}, "moments_muB": {"cell": -4.59, "O130": -0.04, "H131": 0.0, "Si133": 0.0, "N147": 0.0}, "work_function_eV": 4.58, "dipole_e_Å": 0.6, "other_bonds_since_the_reactants": "Ru72–O117 and Ru118–N147 formed, and O117–Ru121 parted"}, {"state": "the surface after the step", "is": "a minimum", "lengths_Å": {"Si133–O130": 1.68}, "bonded_neighbours_Å": {"O130": "Si133 1.68, Ru118 2.05, Ru94 2.10", "Si133": "O130 1.68, C142 1.86, C134 1.86, C138 1.86"}, "bader_charges_e": {"O130": -1.32, "Si133": 3.04}, "moments_muB": {"cell": -3.45, "O130": 0.0, "Si133": 0.0}, "work_function_eV": 5.33, "cell's_moment_by_method_muB": {"r²SCAN+rVV10": 3.5, "rev-vdW-DF2": 0.0, "optB88-vdW": 0.0, "RPBE": 0.3}, "dipole_e_Å": -0.05, "other_bonds_since_the_reactants": "Ru72–O117 formed, and O117–Ru121 parted"}, {"state": "the leaving gas", "is": "a molecule of C₂H₇N", "lengths_Å": {"H131–N147": 1.01}, "bonded_neighbours_Å": {"H131": "N147 1.01", "N147": "H131 1.01, C148 1.45, C146 1.45"}, "bader_charges_e": {"H131": 0.34, "N147": -1.03}, "homo_lumo_gap_eV": {"r²SCAN+rVV10": 5.15}}, {"state": "the settled product", "bonded_neighbours_Å": {"O130": "Si133 1.68, Ru118 2.05, Ru94 2.13", "Si133": "O130 1.68, C134 1.85, C138 1.86, C142 1.87"}, "bader_charges_e": {"O130": -1.33, "Si133": 3.03}, "moments_muB": {"cell": -3.71, "O130": 0.0, "Si133": 0.0}, "work_function_eV": 5.33, "dipole_e_Å": -0.06}], "positions_Å": {"saddle 1": "Ru118 11.97 2.14 14.04; O130 12.60 0.23 14.60; H131 11.83 -0.36 14.57; Si133 13.37 0.30 16.32; C134 15.06 0.91 15.83; H135 15.05 1.51 14.92; H136 15.52 1.51 16.62; H137 15.71 0.05 15.65; C138 13.07 0.55 18.17; H139 13.84 -0.06 18.66; H140 12.11 0.15 18.49; H141 13.17 1.57 18.53; C142 13.30 -1.60 16.31; H143 12.27 -1.98 16.38; H144 13.84 -2.01 17.17; H145 13.74 -2.03 15.41; C146 10.91 2.23 16.78; N147 12.19 2.26 16.06; C148 12.94 3.44 16.51; H149 10.36 1.32 16.56; H150 10.29 3.09 16.51; H151 11.11 2.27 17.86; H152 13.96 3.40 16.14; H153 12.96 3.46 17.60; H154 12.47 4.36 16.15", "the surface after the step": "Ru94 13.26 -0.31 12.37; Ru118 12.07 2.14 13.83; O130 12.84 0.31 14.33; Si133 13.42 -0.10 15.85; C134 15.25 0.25 15.92; H135 15.46 1.24 15.52; H136 15.60 0.23 16.96; H137 15.83 -0.48 15.36; C138 12.52 0.97 17.08; H139 12.83 0.70 18.09; H140 11.44 0.85 17.01; H141 12.75 2.03 16.94; C142 13.02 -1.90 16.10; H143 11.96 -2.08 15.91; H144 13.24 -2.20 17.12; H145 13.60 -2.55 15.44"}, "notes_on_the_results": {"doubts": ["By the path's start, Ru72–O117 formed, and O117–Ru121 parted too. The energies include that.", "The single point of saddle 1 has a force of 0.36 eV/Å, where the run that made its structure had 0.02.", "The program warned of the electronic state or energy of saddle 1 (lower energy magnetic state).", "The single point of saddle 2 has a force of 0.13 eV/Å, where the run that made its structure had 0.03."]}}, {"sort": "a reaction in which the face's O–H bond parts", "equation": "SiMe₃(NMe₂) → SiC₅H₁₅N(H)*, with what it took from the face in brackets", "reacting_bonds": {"where_the_path's_search_began": "as in a pose that reacted while it was relaxed", "bonds_to_form": ["N147–H128"], "bonds_to_break": ["O127–H128"]}, "outcome": "No barrier was found along this path. DFT followed it downhill to the reacted state. It starts 0.77 eV below the reactants apart, with the gas's nearest atom 2.0 Å from one of the surface's.", "values": [{"quantity": "reaction energy with all the products on the surface, from the reactants apart", "eV": {"r²SCAN+rVV10": -1.49, "optB88-vdW": -1.6, "rev-vdW-DF2": -1.32, "RPBE": 0.03}, "agreement": "The slab's 3 methods with dispersion agree on the sign, and span 0.28 eV, or 19% of r²SCAN+rVV10's value."}], "notes": ["In optB88-vdW the atoms' moments differ much from r²SCAN+rVV10's in the surface before the step and the path's end.", "In rev-vdW-DF2 the atoms' moments differ much from r²SCAN+rVV10's in the surface before the step and the path's end.", "In RPBE the atoms' moments differ much from r²SCAN+rVV10's in the surface before the step and the path's end."], "states": [{"state": "the path's end", "is": "a minimum", "energy_eV": -1.49, "lengths_Å": {"N147–H128": 1.05, "O127–H128": 1.69}, "bonded_neighbours_Å": {"O127": "Ru82 1.94, Ru88 1.96", "H128": "N147 1.05", "N147": "H128 1.05, C148 1.49, C146 1.49, Si133 1.87"}, "bader_charges_e": {"O127": -0.92, "H128": 0.5, "N147": -1.38, "sum over the atoms from the gas": 0.4}, "moments_muB": {"cell": -4.49, "O127": -0.19, "H128": 0.0, "N147": 0.0}, "work_function_eV": 4.27, "dipole_e_Å": 0.87}]}, {"sort": "scission of one of its C–H bonds", "equation": "SiMe₃(NMe₂) → C₅H₁₄NSi* + H*, by C–H scission", "reacting_bonds": {"where_the_path's_search_began": "at a C bonded to three H and one N, with the molecule's H brought to an OH bonded to one Ru, and its C to an O atom bonded to two Ru", "bonds_to_form": ["H150–O124", "C146–O116"], "bonds_to_break": ["C146–H150"]}, "outcome": "One saddle was found on the path.", "values": [{"quantity": "barrier, from the bound molecule to the highest saddle", "eV": {"r²SCAN+rVV10": 1.34, "optB88-vdW": 1.18, "rev-vdW-DF2": 1.15, "RPBE": 0.64}, "agreement": "The slab's 3 methods with dispersion span 0.19 eV, or 14% of r²SCAN+rVV10's value."}, {"quantity": "energy of the highest saddle, from the reactants apart", "eV": {"r²SCAN+rVV10": -0.26, "optB88-vdW": -0.32, "rev-vdW-DF2": -0.15, "RPBE": 0.89}, "agreement": "The slab's 3 methods with dispersion agree on the sign, and span 0.17 eV, or 65% of r²SCAN+rVV10's value. RPBE, without dispersion, has the opposite sign to r²SCAN+rVV10."}, {"quantity": "reaction energy with all the products on the surface, from the reactants apart", "eV": {"r²SCAN+rVV10": -2.32, "optB88-vdW": -2.14, "rev-vdW-DF2": -1.94, "RPBE": -0.49}, "agreement": "The slab's 3 methods with dispersion agree on the sign, and span 0.38 eV, or 16% of r²SCAN+rVV10's value. RPBE, without dispersion, has the same sign as r²SCAN+rVV10."}], "notes": ["In optB88-vdW the atoms' moments differ much from r²SCAN+rVV10's in the surface before the step, the path's start, the saddle and the path's end.", "In rev-vdW-DF2 the atoms' moments differ much from r²SCAN+rVV10's in the surface before the step, the path's start, the saddle and the path's end.", "In RPBE the atoms' moments differ much from r²SCAN+rVV10's in the surface before the step, the path's start, the saddle and the path's end."], "states": [{"state": "the saddle", "is": "a saddle", "energy_eV": -0.26, "lengths_Å": {"H150–O124": 1.28, "C146–O116": 3.04, "C146–H150": 1.32}, "angles_deg": {"C146–H150–O124": 168, "H150–C146–O116": 53}, "imaginary_wavenumber_per_cm": 1305, "bonded_neighbours_Å": {"O116": "Ru100 1.92, Ru103 1.94", "O124": "H125 0.98, Ru100 2.00", "C146": "H149 1.08, H151 1.09, H150 1.32, N147 1.39", "H150": "C146 1.32"}, "bader_charges_e": {"O116": -0.84, "O124": -1.02, "C146": 0.32, "H150": 0.37, "sum over the atoms from the gas": 0.6}, "moments_muB": {"cell": -2.9, "O116": -0.2, "O124": 0.13, "C146": 0.2, "H150": 0.05}, "work_function_eV": 4.28, "dipole_e_Å": 0.86}, {"state": "the path's end", "is": "a minimum", "energy_eV": -2.32, "lengths_Å": {"H150–O124": 1.0, "C146–O116": 1.49, "C146–H150": 2.86}, "bonded_neighbours_Å": {"O116": "C146 1.49, Ru103 2.04, Ru100 2.05", "O124": "H150 1.00, H125 1.01, Ru100 2.10", "C146": "H151 1.09, H149 1.09, N147 1.40, O116 1.49", "H150": "O124 1.00"}, "bader_charges_e": {"O116": -0.98, "O124": -1.19, "C146": 0.85, "H150": 0.63, "sum over the atoms from the gas": 1.24}, "moments_muB": {"cell": -0.42, "O116": 0.0, "O124": 0.01, "C146": 0.0, "H150": 0.0}, "work_function_eV": 4.69, "dipole_e_Å": 0.51}]}], "other_sorts_that_were_searched": [{"sort": "scission of its Si–NMe₂ bond", "equation": "SiMe₃(NMe₂) → SiMe₃* + NMe₂*", "outcome": "The potential ranked it behind those above, so DFT didn't follow it."}], "rates": {"about": "Rates are by transition-state theory, from each named method's energies on r²SCAN+rVV10's structures, with a value for each temperature. The spread is the range of the methods' logarithms. rev-vdW-DF2 and optB88-vdW are close kin, so their agreement shows little. Gases are ideal, with their translation, rigid rotation, symmetry number and spin. Calculated vibrations are r²SCAN+rVV10's harmonic ones, of the whole molecule and of the surface's light atoms that it engages. A small imaginary one counts as real, and any under 50 cm⁻¹ is raised to that. Estimated vibrations come from a rule of ours, which turns a gas's rigid motions into soft vibrations and is fitted to calculated ones, so their prefactors are only typical ones. On 919 calculated states, most of them outside that fit, it misses the free energy's thermal part by 12% on average (about 13-fold in a rate at 280 °C), and by far more with bulky ligands, so it's shifted to match a like calculated state where there is one. Every site is taken to cover 0.2 nm², to match the calculated one, to ignore its neighbours and to trap each molecule that strikes it while it's empty. Desorption follows from that by detailed balance. “At once” marks a constant over kT/h, about 10¹³ s⁻¹, where this theory fails and no spread is given. A reaction's rate is how fast an unreacted site is converted for good, if that were its only reaction. A product can fall back until its by-product leaves, or until a further step uses it up, which is assumed to take a second. Only the time that a site spends unreacted is counted, so a rate can exceed that step's. The rate includes the wait for a molecule, so it can't exceed the collisions, and methods that all reach that limit may still differ on the barrier. Tunnelling, other conformers and a weakly bound molecule's free gliding are left out, so the spread isn't the whole error. These are single steps on an ideal face, and not rates of growth.", "celsius": [150, 250, 350, 450], "gas_pressure_Pa": 10, "log10_collisions_with_a_site_per_second": [4.4, 4.3, 4.3, 4.3], "the_whole_molecule": {"vibrations": "calculated", "entropy_of_adsorption_J_per_mol_K_at_250_C_and_1_bar": -223, "desorption": {"log10_prefactor_per_second_at_250_C": 19.8, "arrhenius_activation_energy_eV_at_250_C": {"r²SCAN+rVV10": 1.45, "rev-vdW-DF2": 1.15, "optB88-vdW": 1.35}, "log10_rate_constant_per_second": {"r²SCAN+rVV10": [2.5, 5.8, 8.0, 9.6], "rev-vdW-DF2": [6.0, 8.7, 10.4, 11.7], "optB88-vdW": [3.7, 6.8, 8.8, 10.3], "spread": [3.5, 2.9, 2.4, 2.1]}}, "log10_share_of_sites_taken_if_it_did_not_react": {"r²SCAN+rVV10": [0.0, -1.5, -3.7, -5.4], "rev-vdW-DF2": [-1.6, -4.3, -6.1, -7.4], "optB88-vdW": [-0.1, -2.4, -4.5, -6.0], "spread": [1.6, 2.8, 2.4, 2.0]}}, "reactions": [{"equation": "O–H* + SiMe₃(NMe₂) → O–SiMe₃* + HNMe₂", "vibrations": "calculated and estimated", "over_its_transition_state_from_the_bound_molecule": {"log10_prefactor_per_second_at_250_C": 14.9, "arrhenius_activation_energy_eV_at_250_C": {"r²SCAN+rVV10": 0.99, "rev-vdW-DF2": 0.9, "optB88-vdW": 0.91}, "log10_rate_constant_per_second": {"r²SCAN+rVV10": [3.1, 5.4, 6.9, 8.0], "rev-vdW-DF2": [4.2, 6.2, 7.6, 8.6], "optB88-vdW": [4.1, 6.2, 7.6, 8.6], "spread": [1.1, 0.8, 0.7, 0.6]}}, "log10_reverse_rate_constant_per_second": {"r²SCAN+rVV10": [-7.6, -3.4, -0.5, 1.6], "rev-vdW-DF2": [-5.8, -1.9, 0.7, 2.7], "optB88-vdW": [-6.4, -2.4, 0.3, 2.3], "spread": [1.8, 1.5, 1.2, 1.1]}, "desorption_of_its_by_product": {"log10_prefactor_per_second_at_250_C": 18.4, "arrhenius_activation_energy_eV_at_250_C": {"r²SCAN+rVV10": 1.43, "rev-vdW-DF2": 1.2, "optB88-vdW": 1.35}, "log10_rate_constant_per_second": {"r²SCAN+rVV10": [1.3, 4.6, 6.8, 8.4], "rev-vdW-DF2": [4.1, 6.9, 8.7, 10.0], "optB88-vdW": [2.3, 5.4, 7.5, 9.0], "spread": [2.8, 2.3, 1.9, 1.6]}}, "log10_chance_that_a_colliding_molecule_reacts_before_it_leaves": {"r²SCAN+rVV10": [-0.1, -0.6, -1.2, -1.6], "rev-vdW-DF2": [-1.8, -2.4, -2.8, -3.0], "optB88-vdW": [-0.1, -0.7, -1.3, -1.7], "spread": [1.7, 1.8, 1.6, 1.4]}, "log10_rate_per_site_per_second_if_it_were_the_only_reaction": {"r²SCAN+rVV10": [3.1, 3.7, 3.1, 2.7], "rev-vdW-DF2": [2.5, 1.9, 1.5, 1.2], "optB88-vdW": [3.9, 3.6, 3.0, 2.6], "spread": [1.4, 1.8, 1.6, 1.5]}}, {"equation": "SiMe₃(NMe₂) → SiC₅H₁₅N(H)*, with what it took from the face in brackets", "note": "No barrier was found on the path to its product. By r²SCAN+rVV10 at 150 °C its product mostly falls back, so its rate rests on the assumed further step, and would be higher if that is quicker.", "vibrations": "calculated", "log10_rate_per_site_per_second_if_it_were_the_only_reaction": {"r²SCAN+rVV10": [0.5, -0.7, -2.8, -4.3], "rev-vdW-DF2": [0.4, -2.3, -4.2, -5.5], "optB88-vdW": [2.9, 0.3, -1.9, -3.5], "spread": [2.5, 2.6, 2.3, 2.0]}}, {"equation": "SiMe₃(NMe₂) → C₅H₁₄NSi* + H*, by C–H scission", "vibrations": "calculated and estimated", "over_its_transition_state_from_the_bound_molecule": {"log10_prefactor_per_second_at_250_C": 14.9, "log10_rate_constant_per_second": {"r²SCAN+rVV10": [-1.0, 2.1, 4.1, 5.6], "rev-vdW-DF2": [1.3, 3.9, 5.7, 6.9], "optB88-vdW": [0.9, 3.6, 5.4, 6.7], "spread": [2.3, 1.8, 1.6, 1.3]}}, "log10_rate_per_site_per_second_if_it_were_the_only_reaction": {"r²SCAN+rVV10": [-1.0, 0.6, 0.4, 0.3], "rev-vdW-DF2": [-0.4, -0.4, -0.5, -1.2], "optB88-vdW": [0.9, 1.2, 0.9, 0.1], "spread": [1.9, 1.6, 1.4, 1.5]}}]}, "notes_on_the_results": {"doubts": ["This is one patch of 1.6 nm², whose sites differ from each other and from other patches', and it has many forms of much the same energy. Its thickness and oxygen content were set, and not calculated. In r²SCAN+rVV10 some of its Ru have weak moments, which weren't checked against a measurement.", "The face has rearranged under the bound molecule, in that 1 of its Ru–O bonds parted. The binding includes that, and no barrier to it was searched for.", "In r²SCAN+rVV10 the sizes of the face's moments grow by 3 μB in all under the bound molecule, and the binding includes that change."]}, "run_times": ["placing of the adsorbate's starts, by geometry alone: 6 s on 4 vCPUs (Intel Xeon).", "relaxations with a learned potential, and not DFT, 2 runs (154 atoms): 1 to 52 s each on one shared H100.", "anneals by molecular dynamics, and relaxations with a learned potential, and not DFT, 4 runs (144 to 154 atoms): 20 to 53 s each on one shared H100.", "search for poses with the learned potential PET-MAD-S 1.6.0 and D3 (154 atoms): 1,473 s on 16 vCPUs (AMD EPYC).", "search for poses with the learned potential PET-OMat-S 1.0.0 and D3 (154 atoms): 1,160 s on 16 vCPUs (AMD EPYC).", "a run of the DFT code that needed more memory, 19 runs (132 to 154 atoms): 1,137 to 4,271 s each on 16 vCPUs (AMD EPYC, Intel Xeon).", "r²SCAN+rVV10 relaxation, with the learned potential PET-MAD choosing the steps, 8 runs (132 to 154 atoms): 624 to 1,919 s each on 32 vCPUs (AMD EPYC, Intel Xeon).", "r²SCAN+rVV10 single point, with a search for lower electronic states, 21 runs (132 to 154 atoms): 930 to 2,566 s each on 16 vCPUs (AMD EPYC).", "r²SCAN+rVV10 relaxation of a molecule in the DFT code, with the learned potential PET-MAD choosing the steps, 2 runs (10 to 22 atoms): 37 to 42 s each on 8 vCPUs (AMD EPYC).", "r²SCAN+rVV10 single point of a molecule in the DFT code, with a search for lower electronic states, 2 runs (10 to 22 atoms): 34 to 38 s each on 8 vCPUs (AMD EPYC).", "r²SCAN+rVV10 relaxation, with the learned potential PET-MAD choosing the steps, 2 runs (144 to 154 atoms): 1,258 to 2,056 s each on 16 vCPUs (AMD EPYC).", "search for the step's paths with the learned potential PET-MAD and D3(BJ), 3 runs (154 atoms): 3,324 to 7,931 s each on 16 vCPUs (AMD EPYC, Intel Xeon).", "r²SCAN+rVV10 search for saddles and their ends in the DFT code, with the learned potential PET-MAD choosing the steps, 5 runs (154 atoms): 159 to 1,232 s each on one H200.", "r²SCAN+rVV10 relaxation, with the learned potential PET-MAD choosing the steps, 7 runs (132 to 154 atoms): 65 to 120 s each on one H200.", "rev-vdW-DF2 single point of a molecule in the DFT code, with a search for lower electronic states, 2 runs (10 to 22 atoms): 14 to 22 s each on 8 vCPUs (AMD EPYC).", "optB88-vdW single point of a molecule in the DFT code, with a search for lower electronic states, 2 runs (10 to 22 atoms): 19 to 22 s each on 8 vCPUs (AMD EPYC).", "RPBE single point of a molecule in the DFT code, with a search for lower electronic states, 2 runs (10 to 22 atoms): 15 to 19 s each on 8 vCPUs (AMD EPYC).", "rev-vdW-DF2 single point, with a search for lower electronic states, 4 runs (132 to 154 atoms): 519 to 1,222 s each on 16 vCPUs (AMD EPYC).", "optB88-vdW single point, with a search for lower electronic states, 4 runs (132 to 154 atoms): 625 to 1,188 s each on 16 vCPUs (AMD EPYC, Intel Xeon).", "RPBE single point, with a search for lower electronic states, 4 runs (132 to 154 atoms): 714 to 1,220 s each on 16 vCPUs (AMD EPYC).", "rev-vdW-DF2 single points on 5 structures in the DFT code, with a search for lower electronic states (154 atoms): 4,545 s on 16 vCPUs (AMD EPYC).", "optB88-vdW single points on 5 structures in the DFT code, with a search for lower electronic states (154 atoms): 5,241 s on 16 vCPUs (AMD EPYC).", "RPBE single points on 5 structures in the DFT code, with a search for lower electronic states (154 atoms): 6,181 s on 16 vCPUs (AMD EPYC).", "rev-vdW-DF2 single points on 3 structures in the DFT code, with a search for lower electronic states (154 atoms): 2,504 s on 16 vCPUs (Intel Xeon).", "optB88-vdW single points on 3 structures in the DFT code, with a search for lower electronic states (154 atoms): 4,003 s on 16 vCPUs (Intel Xeon).", "RPBE single points on 3 structures in the DFT code, with a search for lower electronic states (154 atoms): 2,746 s on 16 vCPUs (AMD EPYC).", "r²SCAN+rVV10 force constants by finite differences in the DFT code, 11 runs (132 to 154 atoms): 1,568 to 11,499 s each on 32 vCPUs (AMD EPYC, Intel Xeon).", "r²SCAN+rVV10 force constants by finite differences in the DFT code, 2 runs (10 to 22 atoms): 661 to 930 s each on 8 vCPUs (AMD EPYC, Intel Xeon)."]}